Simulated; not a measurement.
{"formula": "CsRb2KV2O7", "space_group": "C2/m", "property": "band gap", "method": {"name": "HSE06, without phonons or spin–orbit coupling, but for the values that name the coupling", "program": "dft"}, "notes": ["Coordinates of k are in the reciprocal axes of the conventional cell."], "structure": {"cell": {"a": 10.515, "b": 6.534, "c": 7.603, "beta": 102.73}, "sites": [["Cs", "2a", 0, 0, 0], ["Rb", "4i", 0.3284, 0, 0.7963], ["K", "2c", 0, 0, 0.5], ["V", "4i", 0.3599, 0, 0.3124], ["O", "2d", 0, 0.5, 0.5], ["O", "4i", 0.218, 0, 0.3803], ["O", "8j", 0.1275, 0.2892, 0.8101]], "relaxed_in": "r²SCAN", "starting_structure": "a calculated one from the Open Quantum Materials Database"}, "values": {"band_gap_eV": 5.06, "gap_type": "indirect", "valence_top_at": "Γ", "conduction_bottom_at": "zone-boundary point k = (1, 0, 0)", "least_direct_gap_eV": 5.13, "least_direct_gap_at": "Γ", "band_gap_with_spin_orbit_eV": 5.06}, "ground_state": {"method": "r²SCAN", "program": "dft", "energy_above_hull_meV_per_atom": 26, "band_gap_eV": 3.87, "magnetic_order": "none"}, "notes_on_the_results": {"notes": ["Spin–orbit coupling doesn't change the gap in r²SCAN on this structure, and so is taken not to change HSE06's."], "on_the_method": {"known_error": "In our tests on 35 oxides of early transition metals to which it gave over 4 eV, HSE06's gap was always wider than the measured one, mostly an edge of absorption, by 1.0 eV on average."}}, "run_times": {"this_property": ["HSE06 single point with band energies (13 atoms, 3×3×3 k-mesh, bands at 6 k-points): 18 s on 16 vCPUs (Intel Xeon).", "r²SCAN+SOC single point with band energies (13 atoms, 36 k-points, with a search for the band edges over many further k-points): 13 s on 16 vCPUs (Intel Xeon).", "Together these used 8.3 vCPU-minutes.", "Of these, the runs added for a study of the band edges with spin–orbit coupling (methods run: r²SCAN+SOC) used 3.5 vCPU-minutes.", "A calculation may also rest on runs that weren't added for it."]}}